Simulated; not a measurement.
{"formula": "La3Mg3Pt2In", "space_group": "P-62m", "property": "electric field gradients and quadrupole couplings", "method": {"name": "r²SCAN", "program": "dft", "known_error": "These runs use's own PAW data, which differ from the ground state's."}, "notes": ["The gradients are for atoms at rest. Vzz is the tensor's principal value of largest size. A coupling is the size of eQVzz/h, for the isotope's tabulated quadrupole moment Q (Stone, IAEA, INDC(NDS)-0833, 2021).", "Spin–orbit coupling is left out, which can move the gradients at and beside Pt and In. In our tests it moved some heavy elements' by next to nothing, and Bi's in Bi₂Se₃ by over half.", "We haven't compared a gradient at Pt with measurement, so the known error doesn't cover it."], "caution": "Some of these results are doubtful; see the notes after them.", "values": {"sites": {"La": {"Vzz_1e21_V_per_m2": -11.0, "asymmetry": 0.17, "isotope": "139La", "quadrupole_coupling_size_MHz": 54.8, "highest_NQR_line_MHz": 11.7}, "Mg": {"Vzz_1e21_V_per_m2": -0.2, "asymmetry": 0.25, "isotope": "25Mg", "quadrupole_coupling_size_MHz": 0.983, "highest_NQR_line_MHz": 0.291}, "Pt": {"Vzz_1e21_V_per_m2": 27.7, "asymmetry": 0.0, "Vzz_axis": "along c"}, "In": {"Vzz_1e21_V_per_m2": -5.07, "asymmetry": 0.0, "isotope": "115In", "quadrupole_coupling_size_MHz": 94.6, "highest_NQR_line_MHz": 15.8}}}, "structure": {"cell": {"a": 7.628, "c": 4.428}, "sites": [["La", "3f", 0.4315, 0, 0], ["Mg", "3g", 0.7515, 0, 0.5], ["Pt", "2d", "1/3", "2/3", 0.5], ["In", "1a", 0, 0, 0]], "relaxed_in": "r²SCAN", "starting_structure": "a calculated one from the Open Quantum Materials Database"}, "ground_state": {"method": "r²SCAN", "program": "dft", "energy_above_hull_meV_per_atom": 52, "magnetic_order": "none"}, "notes_on_the_results": {"notes": ["By Löwdin's projections in the DFT code, Pt's d orbitals hold 9.11 electrons, and dxy + dx²−y² − (dxz + dyz)/2 − dz² is +0.07, with z along the axis of Vzz. These counts move charge from anions to cations, so they compare only between sites with like neighbours, and to about 0.03 electron. A positive imbalance makes Vzz more positive, but uneven p orbitals, which aren't counted, often outweigh it.", "The gradient at Pt is what is left of large parts that cancel.", "At La, Mg and In, a coarser mesh of k-points may change the gradient by up to a quarter, or by 0.04 × 10²¹ V/m² where it is small."]}, "run_times": {"this_property": ["r²SCAN single point with electric field gradients (9 atoms, 2,299 k-points): 2.4 min on 4 vCPUs (Intel Xeon).", "r²SCAN single point with electric field gradients on a coarser k-mesh as a check (9 atoms, 1,215 k-points): 2.3 min on 4 vCPUs (Intel Xeon).", "r²SCAN single point (9 atoms, 539 k-points): 72 s on 4 vCPUs (Intel Xeon).", "Together these used 24 vCPU-minutes."]}}